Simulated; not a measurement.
{"property": "capture of carriers at a defect's level", "host": "α-Al₂O₃", "formula": "Al2O3", "space_group": "R-3c", "defect": "La on a site of Al next to Mg on a site of Al", "symbol": "La_Al–Mg_Al", "level": "(+2/+1)", "series": ["Capture at the levels of La_Al–Mg_Al in α-Al₂O₃", "Capture at the (+2/+1) level of La_Al in α-Al₂O₃, alone and with a neighbouring defect", "Capture at the (+2/+1) level of Mg_Al in α-Al₂O₃, alone and with a neighbouring defect"], "method": "Every value is calculated by DFT, and not measured, in our plane-wave PAW DFT code. Each is under its method's name: the screened hybrid HSE06; DD-r²SCAN, which is r²SCAN with a share of 1/ε∞ = 0.322 of unscreened exact exchange; the middle-range hybrid HISS; or plain r²SCAN, whose gap is too narrow. The cell has 190 sites, on r²SCAN's lattice, with one mean-value k-point and smooth cutoffs centred on 510 eV (HSE06 and HISS) and 540 eV (DD-r²SCAN and r²SCAN). Each charge's start came from a search of many sites, shapes and spins in r²SCAN and HSE06, on an earlier build. HSE06 relaxed those starts. To find two states that a downhill path joins, one charge's structure is then given the other charge and relaxed. Each method relaxed both states at those spins, and followed each along the line through the minima, with closed shells kept unpolarised. Lower electronic states were searched for at both minima's structures, and not at the other points. The points take a looser SCF tolerance than the default, which moved a test's energy by under 0.2 meV. Where the carrier leaves its orbital on the defect, the difference of the two curves is extended as a straight line. Levels have Kumagai and Oba's correction (Phys. Rev. B 89, 195205), and count from that method's own band edges. The ions beyond the cell are added, as a second vibration that a point charge displaces, to the relaxation energies, Huang–Rhys factors, light, barriers and cross-sections. Cross-sections follow Alkauskas, Yan and Van de Walle (Phys. Rev. B 90, 075202), on each method's anharmonic curves. All take HSE06's electron–phonon coupling with the bands within 26 meV of the edge, uncorrected for the cell's charge, and a point charge's Sommerfeld factor at HSE06's harmonic mean mass. That analysis is by our own code. There is no spin–orbit coupling, dispersion term, vibrational entropy or narrowing of the gap by vibrations.", "lab_check": {"result": "This kind missed most of the marks that were set before it was compared with measurements. Only its levels passed. The figures are HSE06's, mostly for Si, Ge and GaN, and no gate oxide or silicon nitride was checked.", "levels": "Passed in HSE06 and DD-r²SCAN, and missed in the other two. 55 of 57 were found, and missed by 0.13 eV on average (10% of the gap), and by up to 0.67. DD-r²SCAN's missed by 0.13, HISS's by 0.18 and r²SCAN's by 0.28. Differences within a host missed by 0.14 eV, which is 90% of their mean size, though those over 0.2 eV had the right sign in 93% of pairs. The only three in oxides (Ga₂O₃ and ZnO) were all about 0.4 eV too shallow (34 to 71% of their depth). HSE06's gaps of GaN and AlN are 8% too narrow, and the other hybrids' 5 to 16% too wide. Oxides' gaps may be further off.", "relaxation_energies": "Missed. 20 were too large by 0.17 eV on average (53% of the measured mean), as an offset and not a factor, and the other hybrids' were larger still. In GaN about 0.07 eV of that comes from how the measured ones are defined. Changes within a host were good to 28%, and those over 0.1 eV had the right sign in 96% of pairs. Ten phonon energies were 37% too low, largely as they leave out the ions beyond the cell.", "light": "Missed. All 16 energies were too low, by 0.45 eV on average (17%; DD-r²SCAN's missed by 12% and HISS's by 11%) and by up to 1.3 in ZnO, though changes over 0.2 eV within a host all had the right sign. Ten widths in GaN were within 11% on average, but their order was unreliable.", "cross_sections": "Missed badly. 30 of 44 got a value. The 16 that release under three times their relaxation energy were off by a median factor of 10, and by up to 10⁵. The other 14 were off by a median factor of about 6,000, and by up to 10¹⁰ or more, nearly all too low, as were all 7 at attractive centres.", "barriers": "Missed. The cross-sections' own had a value for only 11, which missed by 0.02 eV on average, or as much as their size. Of the 16 classical barriers on the curves, 8 were under 0.1 eV, and the rest were 0.12 to 2.3 eV. So a high barrier or a small cross-section here doesn't show that the real capture is slow."}, "known_error": "A random sample, of 69 levels of 25 defects, was repeated in HSE06 in a cell about twice as large, at one k-point. In gaps over 2 eV the levels moved by 0.3% of the gap on average, the relaxation energies by 1.5% of their mean and the barriers by 5% of theirs. In narrower gaps those were 1.3%, 7% and 27%, the last mostly in a few cases. Cross-sections typically moved under twofold, but at worst by over 10⁵ (in Ge). By the later, fuller set of those repeats, about one in nine distances between the minima, and one in seven Huang–Rhys factors, moved by 10% or more. Searching 26 crossings in all coordinates changed their barriers by about 20% of their mean, and lowered 5 by over 0.1 eV. In a small cell, VASP's HSE06 repeated 172 sums of the two relaxation energies to 0.3% of their mean in the wider gaps, and to 0.5% in the narrower. In one more it ended in another electronic state, and was 55% higher. A barrier that rests on an extended curve is rough. Searching 61 defects again, with three times the random moves, found a lower state at 7 of their 183 stable charges (4%).", "definitions": "Q is the mass-weighted distance along the straight line from the higher charge's minimum (x = 0) to the lower's (x = 1). A charge's relaxation energy is its energy at the other's structure above its own minimum. Its phonon energy is from the cell's curvature along Q about that minimum, and its Huang–Rhys factor counts the phonons in its relaxation. A barrier on the curves is the least classical energy at which the two states meet, with the carrier at its band's edge. Tunnelling or a crossing off the line can make a real activation energy far lower, and a repulsive centre's field adds to it. Marcus's is (released − λ)²/4λ, for the mean relaxation energy λ, where the two are within twofold. A capture is inverted if it releases more than the final charge's relaxation energy. Light's energies are vertical ones, between the level and that band's edge. They're given where they lie in the gap and both charges keep the carrier on the defect, and don't show that it glows. A width is at half height, for a Gaussian. It takes one vibration along the line for all those in the cell, and so is narrower than they would give wherever soft and stiff ones both take part. A cross-section is for direct capture by many phonons alone, into one final structure, and is the coefficient over √(3kT/m), with the density-of-states mass. It leaves out capture through excited or hydrogen-like states, other vibrations, Auger capture and light, so a real one can be far larger. The carrier is taken to be in its band, though many oxides trap holes by themselves. A host's atom between the sites, with an empty site beside it, has sometimes just swung aside by about 1 Å, with its bonds whole. A small v is a vacancy.", "notes_with_values_in_HSE06_unless_they_name_another_method": ["Some of these results are doubtful; see the notes after them."], "band_gap_eV": {"HSE06": 8.11, "DD-r²SCAN": 10.15, "HISS": 9.45, "r²SCAN": 7.15}, "level_above_valence_band_eV": {"HSE06": 0.31, "DD-r²SCAN": 1.35, "HISS": 0.79, "r²SCAN": -0.31}, "distance_between_the_minima_u½Å": {"HSE06": 1.87, "DD-r²SCAN": 2.26, "HISS": 2.23, "r²SCAN": 1.2}, "longest_move_of_an_atom_Å": {"HSE06": 0.18, "DD-r²SCAN": 0.21, "HISS": 0.21, "r²SCAN": 0.09}, "part_of_each_relaxation_energy_from_ions_beyond_the_cell_eV": 0.39, "states": [{"charge": 2, "net_spin_μB": 1, "structure_in_HSE06": "One Mg lies on a 6-fold site of Al, with 6 O at 1.89 to 2.29 Å. One La lies 0.54 Å from a 6-fold site of Al, with 10 O at 2.19 to 3.04 Å. Those two atoms are 3.29 Å apart.", "relaxation_is_a_rough_one_from_an_extended_curve_in": "HSE06 and r²SCAN", "relaxation_energy_eV": {"HSE06": 1.07, "DD-r²SCAN": 1.41, "HISS": 1.36, "r²SCAN": 0.52}, "phonon_energy_meV": {"HSE06": 46, "DD-r²SCAN": 47, "HISS": 47, "r²SCAN": 30}, "Huang_Rhys_factor": {"HSE06": 18.0, "DD-r²SCAN": 25.0, "HISS": 24.0, "r²SCAN": 7.7}}, {"charge": 1, "net_spin_μB": 2, "structure_in_HSE06": "One Mg lies on a 6-fold site of Al, with 6 O at 1.89 to 2.27 Å. One La lies 0.56 Å from a 6-fold site of Al, with 10 O at 2.14 to 2.98 Å. Those two atoms are 3.25 Å apart.", "relaxation_energy_eV": {"HSE06": 1.5, "DD-r²SCAN": 1.93, "HISS": 1.92, "r²SCAN": 0.71}, "phonon_energy_meV": {"HSE06": 57, "DD-r²SCAN": 55, "HISS": 55, "r²SCAN": 44}, "Huang_Rhys_factor": {"HSE06": 23.0, "DD-r²SCAN": 32.0, "HISS": 31.0, "r²SCAN": 11.0}}], "electron_capture": {"reaction": "La_Al–Mg_Al(+2) + e⁻ → La_Al–Mg_Al(+1)", "centre": "attractive", "energy_released_eV": {"HSE06": 7.8, "DD-r²SCAN": 8.8, "HISS": 8.66, "r²SCAN": 7.46}, "barrier_rests_on_an_extended_curve_in": "HSE06, DD-r²SCAN, HISS and r²SCAN", "barrier_on_the_curves_eV": {"HSE06": "over 2.5", "DD-r²SCAN": "over 2.5", "HISS": "over 2.5", "r²SCAN": "over 2.5"}, "Marcus's_barrier_eV": {"HSE06": "over 2.5", "DD-r²SCAN": "over 2.5", "HISS": "over 2.5", "r²SCAN": "over 2.5"}, "emitted_light_eV": {"HSE06": 6.3, "DD-r²SCAN": 6.88, "HISS": 6.74, "r²SCAN": 6.76}, "its_width_at_0_K_eV": {"DD-r²SCAN": 0.8, "HISS": 0.8, "r²SCAN": 0.58}, "no_cross_section": "No usable electron–phonon coupling was obtained."}, "hole_capture": {"reaction": "La_Al–Mg_Al(+1) + h⁺ → La_Al–Mg_Al(+2)", "centre": "repulsive", "energy_released_eV": {"HSE06": 0.31, "DD-r²SCAN": 1.35, "HISS": 0.79, "r²SCAN": -0.31}, "barrier_rests_on_an_extended_curve_in": "DD-r²SCAN and HISS", "barrier_on_the_curves_eV": {"DD-r²SCAN": 0.01}, "Marcus's_barrier_eV": {"HSE06": 0.18, "DD-r²SCAN": 0.02, "HISS": 0.11, "r²SCAN": 0.35}, "absorbed_light_that_frees_the_carrier_eV": {"HSE06": 1.81, "DD-r²SCAN": 3.27, "HISS": 2.71, "r²SCAN": 0.39}, "no_cross_section": "No usable electron–phonon coupling was obtained."}, "agreement_between_methods": {"the_level_lies": {"in the gap's lower half": "HSE06, DD-r²SCAN and HISS", "outside the gap": "r²SCAN"}, "the_lower_barrier_on_the_curves_is": {"the hole's": "HSE06, DD-r²SCAN, HISS and r²SCAN"}, "the_electron's_capture_is": {"inverted": "HSE06, DD-r²SCAN, HISS and r²SCAN"}, "the_hole's_capture_is": {"not inverted": "HSE06, DD-r²SCAN, HISS and r²SCAN"}, "range_of_λ_among_the_hybrids_as_percent_of_its_mean": 25}, "atoms_in_HSE06": {"orbital_that_takes_the_carrier": "By Löwdin's projections at x = 0.5 and one k-point, which can make like atoms differ, it has 38% on O11 (mostly p), 31% on O7 (mostly p) and 6% on La1 (mostly d), and 12% on the half of the atoms that is furthest from the defect.", "bonds_and_near_distances_that_change_most_Å_from_+2_to_+1": ["Al2–O11 2.223 → 1.981", "O7–O11 2.13 → 2.33", "Al4–O11 1.953 → 1.809", "Al2–O10 1.809 → 1.907", "O7–La1 2.238 → 2.144", "Al3–O12 1.882 → 1.973", "Al1–O7 1.881 → 1.810"], "columns": "atom | place at x = 0, in Å from the defect's middle | move to x = 1, in Å | moments at x = 0 and 1, in μB | Bader charges likewise", "nearest_atoms": ["Mg1 | -1.18 0.70 -0.91 | -0.01 0.00 0.00 | 0.01 0.01 | 1.74 1.74", "La1 | 1.18 -0.70 0.91 | -0.02 0.06 -0.01 | 0.03 0.07 | 2.15 2.14", "O1 | -2.18 2.15 -1.59 | 0.00 0.00 0.00 | 0.00 0.00 | -1.72 -1.72", "O2 | 0.68 0.75 -1.47 | 0.00 0.00 0.00 | 0.01 0.01 | -1.70 -1.70", "O3 | -1.98 -0.94 -1.64 | 0.01 -0.01 0.00 | 0.00 0.00 | -1.71 -1.72", "O4 | -0.99 -0.57 0.62 | -0.03 0.00 0.00 | 0.30 0.35 | -1.36 -1.32", "O5 | -0.36 1.91 0.67 | 0.01 0.00 0.00 | 0.00 0.00 | -1.70 -1.70", "O6 | 2.49 1.07 0.56 | 0.02 0.03 -0.01 | 0.30 0.31 | -1.40 -1.39", "O7 | 2.12 -2.70 0.56 | 0.01 0.17 0.03 | -0.30 0.01 | -1.40 -1.62", "O8 | -2.74 0.69 0.76 | 0.01 -0.01 -0.01 | 0.53 0.48 | -1.24 -1.28", "O9 | 0.42 0.58 2.83 | -0.02 0.01 0.02 | -0.01 0.00 | -1.65 -1.66", "O10 | 0.30 -2.00 -1.44 | 0.01 -0.04 0.02 | 0.00 0.00 | -1.71 -1.71", "Al1 | 3.72 -2.19 -0.29 | -0.03 0.02 0.03 | -0.01 0.00 | 2.59 2.59", "Al2 | 1.16 -3.48 -0.84 | 0.09 -0.07 0.13 | -0.01 0.00 | 2.58 2.59", "O11 | 1.97 -4.82 0.74 | -0.05 -0.02 -0.11 | -0.52 0.00 | -1.25 -1.72", "Al3 | 3.67 -4.85 1.52 | -0.10 -0.01 -0.07 | -0.01 0.00 | 2.59 2.59", "Al4 | 1.18 -6.28 -0.30 | 0.02 0.02 0.06 | -0.01 0.00 | 2.59 2.59", "O12 | 5.07 -4.83 2.79 | -0.02 -0.01 -0.02 | 0.00 0.00 | -1.72 -1.72"]}, "curves_in_HSE06": {"columns": "x | Q in u½Å | the cell's energy in eV above its own minimum, of La_Al–Mg_Al(+2) | of La_Al–Mg_Al(+1). Brackets mark a point that the curve leaves out, as one charge's electrons are changing their state there or before it, and a dash one that wasn't obtained.", "points": ["-1.64 | -3.07 | 2.502 | (3.873)", "-1.20 | -2.26 | 1.401 | (2.655)", "-0.80 | -1.50 | 0.607 | (1.860)", "-0.41 | -0.77 | 0.156 | (1.409)", "0.00 | 0.00 | 0.000 | (1.103)", "0.25 | 0.47 | 0.054 | 0.708", "0.50 | 0.94 | 0.200 | 0.326", "0.75 | 1.41 | 0.395 | 0.084", "1.00 | 1.87 | (0.563) | 0.000", "1.33 | 2.49 | (0.780) | 0.150", "1.65 | 3.09 | – | 0.613", "1.97 | 3.69 | – | 1.415", "2.29 | 4.29 | – | 2.619"]}, "host_crystal": {"primitive_cell_Å": ["-4.7596 0.0000 0.0000", "2.3798 -4.1219 0.0000", "-2.3798 1.3740 4.3321"], "supercell_matrix": [[-2, -3, -1], [0, 2, -1], [3, 0, -1]], "nearest_image_Å": 12.7, "means_over_directions_in_r²SCAN": {"optical_permittivity": 3.1, "static_permittivity": 10.1, "mean_longitudinal_optical_phonon_meV": 108}, "masses_of_one_band_and_valley_in_HSE06": {"electron": {"density_of_states": 0.38, "harmonic_mean": 0.38}, "hole": {"density_of_states": 2.1, "harmonic_mean": 0.9}}}, "notes_on_the_results": {"notes_with_values_in_HSE06_unless_they_name_another_method": ["The search for starts, in HSE06 or r²SCAN, met a state a little under its own lowest La_Al–Mg_Al(+2), at this charge or another, in which the host had rearranged further or another defect had formed. That state wasn't taken as a start.", "In the search for starts La_Al–Mg_Al(+2) had another spin within 0.1 eV, so its spin is undecided.", "La_Al–Mg_Al(+2) has opposed moments, and may be a broken-symmetry stand-in for its true spin state.", "The search for starts, in HSE06 or r²SCAN, met a state well under its own lowest La_Al–Mg_Al(+1), at this charge or another, in which the host had rearranged further or another defect had formed. That state wasn't taken as a start.", "In the search for starts La_Al–Mg_Al(+1) had another spin within 0.1 eV, so its spin is undecided.", "In HSE06, DD-r²SCAN, HISS and r²SCAN La_Al–Mg_Al(+1) changes its electronic state on the way to the conduction band, probably as its remaining hole hops to the carrier's atom. Its curve is extended from before that change.", "In HSE06 the curves leave out one or more points at or between the minima, from where the energy or slope breaks from their trend, so barriers beyond that are less sure.", "In DD-r²SCAN and HISS the carrier changes its orbital on the defect between the minima. The curves keep to one orbital, so barriers beyond that change are less sure.", "In r²SCAN the level lies outside the gap, so one of the two charges would give up its carrier to a band."]}, "run_times": ["HSE06 relaxation and search for lower electronic states in our DFT code, 3 runs (190 atoms): 34 to 41 s each on one H100.", "HSE06 in our DFT code: both charges' relaxations, the points of both curves, and the searches for lower electronic states (190 atoms): 258 s on one H100.", "HSE06 relaxation of the perfect supercell, and band edges in the primitive cell, in our DFT code (190 atoms): 22 s on one H200.", "HSE06 electron–phonon couplings with the band edges in our DFT code (190 atoms): 140 s on one H100.", "DD-r²SCAN in our DFT code: both charges' relaxations, the points of both curves, and the searches for lower electronic states (190 atoms): 332 s on one H100.", "DD-r²SCAN relaxation of the perfect supercell, and band edges in the primitive cell, in our DFT code (190 atoms): 14 s on one H200.", "HISS in our DFT code: both charges' relaxations, the points of both curves, and the searches for lower electronic states (190 atoms): 364 s on one H100.", "HISS relaxation of the perfect supercell, and band edges in the primitive cell, in our DFT code (190 atoms): 28 s on one H200.", "r²SCAN in our DFT code: both charges' relaxations, the points of both curves, and the searches for lower electronic states (190 atoms): 1,096 s on 32 vCPUs (Intel Xeon 6975P-C).", "r²SCAN relaxation of the perfect supercell, and band edges in the primitive cell, in our DFT code (190 atoms): 12 s on 32 vCPUs (AMD EPYC)."]}